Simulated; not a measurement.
{"formula": "InAl2CrSe6", "space_group": "C2/c", "property": "altermagnetism and spin splitting", "method": {"name": "r²SCAN", "program": "dft", "known_error": "Its classing of a given order agreed with a second analysis for all 137 antiferromagnets in our tests, so it is as sure as the calculated order and structure."}, "notes": ["The remaining notes are on the crystal's structure and ground state.", "r²SCAN can choose the wrong magnetic order, or give one to a crystal that really has none."], "caution": "The crystal's structure or ground state is in some doubt; see the notes after the results.", "values": {"is_altermagnet": false, "largest_spin_moment_within_a_sphere_μB": 2.96}, "structure": {"cell": {"a": 12.554, "b": 11.523, "c": 6.676, "beta": 101.78}, "sites": [["In", "4e", 0, 0.2321, 0.25], ["Al", "8f", 0.1906, 0.0931, 0.7986], ["Cr", "4e", 0, 0.5888, 0.25], ["Se", "8f", 0.1097, 0.4198, 0.1179], ["Se", "8f", 0.128, 0.2678, 0.6216], ["Se", "8f", 0.1322, 0.0771, 0.1114]], "relaxed_in": "r²SCAN", "starting_structure": "a calculated one from the Alexandria database"}, "ground_state": {"method": "r²SCAN", "program": "dft", "energy_above_hull_meV_per_atom": 78, "magnetic_order": "antiferromagnetic"}, "notes_on_the_results": {"notes": ["In the calculated order, spins are parallel out to 6.68 Å, and opposed in all of the Cr–Cr pairs at 7.47 Å and in all at 8.52 Å. The real crystal's pattern can be another.", "It isn't an altermagnet, since a translation takes one spin's atoms to the other's, which makes the two spins' bands the same at every k-point. None of the orders that were searched is one.", "The remaining notes are on the crystal's structure and ground state.", "Without a U, the gap in r²SCAN of a compound with moments on an open d shell can be several times too narrow."]}}